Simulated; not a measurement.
{"material": "amorphous SiO₂/largely crystalline HfO₂ with an oxide layer of 75% Sn and 25% Ge", "family": "dipole layers between amorphous silica and largely crystalline hafnia", "design": {"dopant": "Sn", "codopant": "Ge", "share": 25}, "added_cations_1e14_per_cm2": {"Ge": 1.81, "Sn": 5.44}, "method": "Learned potentials made this structure. NEP89 quenched the two films, and PET-MAD relaxed them, and then, with every mass set to 25 u, melted the middle of the stack at 5000 K, held it at 3200 K for 4.5 ps, cooled it to 1400 K in 9 ps and then to 100 K, and relaxed it. r²SCAN at 500 eV (PAW, Γ point, dipole correction) then relaxed it for up to 12 steps, towards 0.12 eV/Å. Atoms tagged 0 stayed where the potentials put them, and those tagged 2 moved as one body. The undoped stacks' and crystalline oxides' values were calculated beforehand in the DFT code, with the same PAW files. A threshold shift is the vacuum step of a blank, which is the same stack with a layer of HfO₂, less this stack's.", "check_against_measurements": "This method missed its check: for six elements, differences between mean shifts were 0.32 V off, where 0.25 was allowed and predicting no change gives 0.44. That supports a large change's direction, and not its size. The other quantities are unchecked. No measured shift was compared for Ge. No measured shift was compared for Sn.", "limits": "There is no silicon channel, gate metal or fixed charge, and the layer was put at the interface by hand. The potentials have no explicit long-range electrostatics. PET-MAD's energies favour large dipoles more than r²SCAN's do, so it probably exaggerates differences between layers. The slab's free faces can set its gap. The melt's height is fixed by an assumed volume for each oxide, which the added thickness mostly repeats.", "note": "This is one small glass. Its step scatters from glass to glass by 0.6 to 1.2 V, depending on the layer, so only the mean of many is a prediction. A state's shares are as the DFT code divides it among the atoms, and another division would give other shares.", "zero_of_the_shifts": "The blank only adds HfO₂ to HfO₂, which should shift nothing, yet its vacuum step lies 0.26 ± 0.05 V from that of the stack with no layer, for an unknown cause. So the zero of these shifts is unsure by about that much, and those from the blank were mostly more negative than the measured ones.", "threshold_shift_of_all_cells_V": {"mean": 0.03, "standard_error": 0.074, "cells": 123, "mean_from_the_stack_with_no_layer": 0.295}, "r2SCAN": {"vacuum_step_hafnia_less_silica_eV": 0.055, "slab_gap_eV": 0.989, "highest_filled_state_shares": {"O": 0.96, "Si": 0.0, "Hf": 0.04, "Sn": 0.0, "Ge": 0.0}, "lowest_empty_state_shares": {"O": 0.52, "Si": 0.0, "Hf": 0.04, "Sn": 0.44, "Ge": 0.01}, "threshold_shift_V": -1.451, "largest_force_left_eV_per_angstrom": 0.05, "dopants": {"Ge": {"effective_coordination_number": 3.9, "oxygen_bond_angstrom": 1.75, "share_of_its_oxygens_on_Si": 0.12, "share_of_its_oxygens_on_Hf": 0.75}, "Sn": {"effective_coordination_number": 5.09, "oxygen_bond_angstrom": 2.035, "share_of_its_oxygens_on_Si": 0.12, "share_of_its_oxygens_on_Hf": 0.81}}, "Si_O_Si_bridges": 45, "oxygens_on_one_Si": 6, "O_O_bonds": 0}, "structure_from_the_learned_potentials": {"cell_angstrom": [10.5, 10.5, 29.0], "elements": "O O Si O Si O O O O O Si Si O O O O O O O Si O O Si O O O O O Si O O O O Si O Si O Si O O Si O O O Si O O O Si O Si Si Si Si Si O O O O O O O O O Si Si Si Si O Si O Si O O O Hf O O O O O O O Hf Hf O O O O O Hf Hf O O O O O O Hf Hf O O Hf O Hf O O Hf Hf O Hf Hf O O Hf O Hf O O Hf O O O O O O Hf O Hf O O Hf O O O Hf O Hf Hf O O Hf Hf O Sn O Sn O O Sn O O O Sn O O O O Ge Sn O O Ge O O O O Sn", "tags": "111011001000011111000100110010101011101010011011010000000011000001111111212212121112222111212211112111111221122112221222212122221122111211222112111111111111111111111111", "positions_angstrom": [[2.512, 3.549, 11.837], [10.34, 4.738, 9.563], [2.184, 0.321, 9.347], [2.556, 7.418, 8.595], [2.224, 1.969, 11.69], [7.909, 5.812, 13.774], [2.048, 0.667, 7.768], [3.734, 3.728, 5.834], [1.096, 9.671, 9.643], [0.396, 8.59, 7.55], [4.088, 7.032, 8.244], [5.14, 9.681, 6.715], [4.251, 5.845, 7.157], [3.394, 1.002, 12.258], [2.045, 9.36, 12.617], [9.277, 3.498, 12.342], [0.346, 7.26, 9.889], [0.58, 5.685, 12.071], [7.866, 5.01, 7.445], [4.957, 4.532, 6.519], [5.914, 10.472, 7.917], [8.277, 10.488, 9.104], [1.022, 4.642, 8.408], [4.654, 8.32, 7.455], [6.761, 2.437, 13.272], [6.406, 9.012, 10.146], [7.579, 8.41, 7.746], [7.849, 2.363, 8.185], [9.798, 2.047, 11.845], [9.134, 9.117, 5.673], [0.784, 1.66, 12.344], [1.551, 3.405, 7.496], [7.034, 4.508, 9.714], [1.189, 8.236, 8.898], [6.365, 10.496, 12.415], [10.26, 5.974, 10.705], [7.157, 8.023, 12.49], [7.139, 3.821, 8.265], [4.599, 4.139, 10.41], [9.204, 5.132, 5.302], [3.132, 4.676, 10.79], [6.347, 9.361, 5.64], [3.873, 10.435, 6.042], [2.325, 4.897, 9.403], [6.15, 9.038, 11.758], [7.524, 7.031, 5.559], [9.735, 5.112, 15.427], [2.037, 1.739, 10.088], [2.306, 0.413, 6.184], [3.419, 10.066, 10.155], [7.704, 5.474, 5.897], [7.001, 9.549, 8.74], [0.225, 5.644, 5.69], [2.143, 3.384, 5.954], [7.676, 8.526, 6.12], [5.615, 3.677, 7.735], [6.231, 4.824, 5.49], [2.024, 1.841, 5.451], [5.044, 6.534, 9.474], [9.659, 1.975, 10.205], [0.423, 7.21, 5.234], [0.58, 5.734, 7.284], [1.295, 9.807, 5.518], [1.266, 4.502, 5.125], [0.193, 8.676, 5.958], [5.74, 5.277, 10.304], [7.57, 6.457, 12.314], [8.252, 1.537, 9.527], [8.742, 6.316, 11.193], [7.214, 1.317, 12.175], [7.066, 1.802, 10.632], [3.373, 9.904, 11.812], [9.189, 6.935, 22.04], [0.453, 0.44, 20.223], [7.44, 9.688, 23.814], [5.692, 8.399, 23.434], [7.479, 0.488, 15.774], [2.194, 4.415, 21.85], [3.879, 0.478, 20.223], [3.943, 2.005, 23.872], [8.142, 1.976, 18.12], [7.94, 8.458, 15.818], [2.213, 4.82, 18.231], [9.196, 3.156, 23.438], [0.441, 0.571, 22.34], [5.697, 4.407, 21.854], [0.445, 2.005, 23.867], [4.568, 8.855, 12.101], [7.386, 5.884, 17.388], [2.038, 10.306, 17.748], [9.19, 8.4, 23.432], [9.123, 9.957, 19.755], [3.937, 9.689, 23.808], [7.441, 7.248, 23.86], [4.083, 5.936, 20.171], [0.306, 2.467, 16.906], [5.678, 4.145, 18.274], [9.407, 4.423, 18.514], [7.441, 5.816, 22.334], [5.751, 6.223, 19.033], [4.267, 6.188, 17.597], [0.92, 8.416, 19.318], [9.105, 1.197, 16.652], [2.11, 7.391, 17.294], [5.407, 9.708, 19.614], [3.938, 7.25, 23.86], [3.941, 4.445, 23.806], [2.397, 6.675, 19.232], [2.04, 5.394, 13.401], [0.437, 9.69, 23.805], [3.94, 5.818, 22.334], [8.568, 6.651, 16.012], [8.629, 8.164, 19.57], [7.445, 2.003, 23.875], [3.942, 0.571, 22.346], [0.443, 4.446, 23.802], [6.224, 9.272, 16.372], [5.695, 9.658, 21.855], [2.192, 6.938, 22.036], [5.696, 3.153, 23.441], [2.194, 1.685, 22.052], [7.51, 3.316, 15.754], [5.691, 6.932, 22.044], [2.056, 7.185, 14.303], [2.189, 9.661, 21.85], [9.194, 4.41, 21.85], [2.194, 3.157, 23.436], [5.694, 1.682, 22.059], [3.874, 4.146, 17.122], [7.285, 0.132, 20.121], [9.192, 1.686, 22.054], [7.443, 0.568, 22.347], [3.634, 8.456, 19.614], [9.673, 10.13, 17.727], [5.057, 0.154, 15.191], [2.19, 8.402, 23.43], [0.318, 9.168, 15.259], [3.474, 0.733, 16.525], [0.44, 5.82, 22.328], [7.446, 4.444, 23.808], [9.185, 9.661, 21.854], [9.324, 6.319, 19.326], [3.556, 7.103, 15.897], [0.442, 7.25, 23.856], [1.054, 3.192, 18.761], [9.892, 7.133, 17.424], [7.627, 3.866, 17.819], [1.319, 3.788, 14.3], [3.243, 5.87, 11.857], [0.66, 8.776, 17.261], [0.608, 5.968, 20.149], [2.074, 1.147, 15.077], [6.097, 8.174, 18.426], [6.163, 1.82, 15.072], [3.039, 9.21, 15.525], [5.081, 10.477, 17.765], [6.215, 5.788, 11.741], [5.336, 7.78, 15.527], [1.792, 8.983, 14.325], [8.798, 3.932, 14.208], [3.43, 5.159, 15.308], [7.444, 5.8, 20.099], [0.919, 2.41, 15.213], [8.771, 0.914, 12.392], [4.62, 2.59, 15.98], [2.877, 2.419, 17.669], [9.718, 2.058, 14.743], [2.2, 9.939, 19.756]]}, "structure_after_r2SCAN": {"cell_angstrom": [10.5, 10.5, 29.0], "elements": "O O Si O Si O O O O O Si Si O O O O O O O Si O O Si O O O O O Si O O O O Si O Si O Si O O Si O O O Si O O O Si O Si Si Si Si Si O O O O O O O O O Si Si Si Si O Si O Si O O O Hf O O O O O O O Hf Hf O O O O O Hf Hf O O O O O O Hf Hf O O Hf O Hf O O Hf Hf O Hf Hf O O Hf O Hf O O Hf O O O O O O Hf O Hf O O Hf O O O Hf O Hf Hf O O Hf Hf O Sn O Sn O O Sn O O O Sn O O O O Ge Sn O O Ge O O O O Sn", "tags": "111011001000011111000100110010101011101010011011010000000011000001111111212212121112222111212211112111111221122112221222212122221122111211222112111111111111111111111111", "positions_angstrom": [[2.517, 3.59, 11.798], [10.339, 4.728, 9.558], [2.195, 0.33, 9.33], [2.556, 7.418, 8.595], [2.242, 2.01, 11.644], [7.96, 5.891, 13.692], [2.048, 0.667, 7.768], [3.734, 3.728, 5.834], [1.133, 9.665, 9.658], [0.396, 8.59, 7.55], [4.088, 7.032, 8.244], [5.14, 9.681, 6.715], [4.251, 5.845, 7.157], [3.428, 1.06, 12.209], [2.023, 9.438, 12.454], [9.272, 3.529, 12.21], [0.325, 7.262, 9.858], [0.518, 5.725, 12.042], [7.866, 5.01, 7.445], [4.957, 4.532, 6.519], [5.914, 10.472, 7.917], [8.294, 10.468, 9.092], [1.022, 4.642, 8.408], [4.654, 8.32, 7.455], [6.835, 2.516, 13.18], [6.397, 9.022, 10.139], [7.579, 8.41, 7.746], [7.849, 2.363, 8.185], [9.818, 2.072, 11.753], [9.134, 9.117, 5.673], [0.796, 1.72, 12.308], [1.551, 3.405, 7.496], [7.039, 4.512, 9.715], [1.189, 8.236, 8.898], [6.379, 10.551, 12.389], [10.226, 5.987, 10.66], [7.164, 8.077, 12.46], [7.139, 3.821, 8.265], [4.609, 4.15, 10.41], [9.204, 5.132, 5.302], [3.142, 4.706, 10.75], [6.347, 9.361, 5.64], [3.873, 10.435, 6.042], [2.332, 4.909, 9.374], [6.148, 9.09, 11.742], [7.524, 7.031, 5.559], [9.684, 5.021, 15.37], [2.031, 1.755, 10.059], [2.306, 0.413, 6.184], [3.477, 10.129, 10.093], [7.704, 5.474, 5.897], [7.001, 9.549, 8.74], [0.225, 5.644, 5.69], [2.143, 3.384, 5.954], [7.676, 8.526, 6.12], [5.615, 3.677, 7.735], [6.231, 4.824, 5.49], [2.024, 1.841, 5.451], [5.054, 6.54, 9.467], [9.702, 1.962, 10.124], [0.423, 7.21, 5.234], [0.58, 5.734, 7.284], [1.295, 9.807, 5.518], [1.266, 4.502, 5.125], [0.193, 8.676, 5.958], [5.748, 5.286, 10.29], [7.561, 6.523, 12.239], [8.279, 1.52, 9.486], [8.703, 6.362, 11.107], [7.251, 1.345, 12.107], [7.085, 1.811, 10.573], [3.404, 9.968, 11.738], [9.182, 7.238, 21.767], [0.443, 0.839, 19.891], [7.432, 9.991, 23.541], [5.685, 8.702, 23.161], [7.373, 0.552, 15.638], [2.187, 4.718, 21.578], [3.9, 0.781, 19.926], [3.936, 2.308, 23.6], [8.222, 2.117, 17.961], [7.876, 8.488, 15.666], [2.259, 5.094, 18.081], [9.188, 3.459, 23.166], [0.434, 0.874, 22.067], [5.69, 4.71, 21.581], [0.438, 2.308, 23.594], [4.569, 8.911, 12.083], [7.67, 5.984, 17.291], [2.012, 10.514, 17.503], [9.183, 8.703, 23.16], [9.129, 10.213, 19.518], [3.93, 9.992, 23.535], [7.434, 7.55, 23.588], [4.061, 6.205, 19.891], [0.22, 2.529, 16.632], [5.758, 4.288, 18.053], [9.64, 4.462, 18.377], [7.434, 6.119, 22.061], [5.737, 6.387, 18.826], [4.458, 6.278, 17.243], [0.885, 8.743, 19.15], [9.025, 1.262, 16.424], [2.205, 7.598, 17.209], [5.381, 9.943, 19.393], [3.931, 7.552, 23.587], [3.934, 4.748, 23.533], [2.328, 7.017, 19.192], [2.027, 5.462, 13.309], [0.43, 9.993, 23.532], [3.932, 6.121, 22.061], [8.722, 6.763, 15.79], [8.637, 8.401, 19.269], [7.438, 2.306, 23.602], [3.935, 0.874, 22.073], [0.436, 4.749, 23.529], [6.174, 9.32, 16.177], [5.688, 9.961, 21.583], [2.185, 7.241, 21.763], [5.688, 3.456, 23.168], [2.187, 1.988, 21.779], [7.448, 3.371, 15.625], [5.684, 7.234, 21.771], [1.977, 7.279, 14.173], [2.182, 9.964, 21.577], [9.186, 4.713, 21.578], [2.187, 3.46, 23.163], [5.687, 1.985, 21.786], [3.925, 4.314, 16.924], [7.272, 0.337, 19.806], [9.185, 1.989, 21.782], [7.436, 0.871, 22.074], [3.584, 8.742, 19.446], [9.664, 10.251, 17.469], [4.965, 0.28, 14.936], [2.183, 8.704, 23.157], [0.249, 9.231, 15.071], [3.437, 0.831, 16.276], [0.433, 6.123, 22.056], [7.439, 4.747, 23.536], [9.178, 9.964, 21.581], [9.254, 6.58, 19.092], [3.529, 7.236, 15.703], [0.435, 7.553, 23.583], [0.961, 3.629, 18.112], [10.027, 7.252, 17.199], [7.708, 3.979, 17.652], [1.269, 3.859, 14.178], [3.224, 5.933, 11.777], [0.706, 8.949, 17.074], [0.55, 6.258, 19.896], [1.997, 1.17, 14.841], [6.041, 8.338, 18.197], [6.094, 1.908, 14.928], [2.968, 9.326, 15.347], [5.015, 10.628, 17.499], [6.206, 5.809, 11.735], [5.258, 7.94, 15.211], [1.724, 9.076, 14.143], [8.716, 3.961, 14.053], [3.366, 5.262, 15.136], [7.453, 5.971, 19.84], [0.837, 2.41, 14.912], [8.801, 0.922, 12.291], [4.544, 2.709, 15.812], [2.698, 2.69, 17.456], [9.627, 2.063, 14.526], [2.185, 10.281, 19.524]]}, "run_times": ["melt and quench of 2 cells with the learned potential PET-MAD, 64 runs (168 atoms): 3,478 to 8,667 s each on 4 vCPUs (AMD EPYC).", "r²SCAN relaxation, 128 runs (168 atoms): 98 to 833 s each on 16 vCPUs (AMD EPYC, Intel Xeon).", "HSE06 single point, 4 runs (168 atoms): 520 to 907 s each on 16 vCPUs (AMD EPYC, Intel Xeon)."]}